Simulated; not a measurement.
{"formula": "BaGa2Si2O8", "space_group": "C2/c", "property": "effective masses", "method": {"name": "r²SCAN without spin–orbit coupling or phonons, as the bare bands' conductivity masses, averaged over each edge's carriers at 300 K", "program": "The DFT code and BoltzTraP2 26.3.1", "known_error": "We have no test on bands as narrow as its holes', whose masses depend strongly on the functional, and whose real carriers often hop as small polarons, while in our tests the electrons' masses of 12 semiconductors were 8% off HSE06's."}, "notes": ["A carrier's mass is the harmonic mean over directions.", "The distance to the next band is the least at one k-point, among the states within 0.1 eV of the edge.", "A density-of-states mass gives the effective density of states at 300 K, and can lie under the conductivity mass where a band isn't parabolic.", "Values are capped at 50 mₑ. A heavier mass is only rough, and the interpolation's noise can make it far too light.", "Coordinates of k are in the reciprocal axes of the conventional cell.", "The remaining notes are on the crystal's structure and ground state.", "A real form can lie above another if it is made at high pressure or temperature. DFT can also misrank two forms, as r²SCAN puts rutile above anatase, and hcp Co above bcc.", "The gap in r²SCAN is typically 20 to 30% too narrow, by our tests."], "structure": {"cell": {"a": 13.497, "b": 13.243, "c": 8.75, "beta": 100.86}, "sites": [["Ba", "8f", 0.1861, 0.2499, 0.2157], ["Ga", "8f", 0.0762, 0.1239, 0.534], ["Ga", "8f", 0.1301, 0.434, 0.886], ["Si", "8f", 0.0766, 0.3621, 0.5204], ["Si", "8f", 0.1444, 0.0706, 0.9046], ["O", "8f", 0.0447, 0.3676, 0.9917], ["O", "8f", 0.0604, 0.1172, 0.9967], ["O", "8f", 0.1072, 0.2496, 0.4689], ["O", "8f", 0.1159, 0.4308, 0.3894], ["O", "8f", 0.1353, 0.051, 0.3984], ["O", "8f", 0.1376, 0.3838, 0.6951], ["O", "8f", 0.1425, 0.1187, 0.7341], ["O", "8f", 0.2499, 0.1159, 0.0043]], "relaxed_in": "r²SCAN", "starting_structure": "a measured one from the Crystallography Open Database"}, "values": {"electron_mass_mₑ": 0.47, "electron_masses_by_direction_mₑ": {"at 16° from [101]": 0.46, "at 9° from [10−1]": 0.47, "along b": 0.48}, "electron_density_of_states_mass_mₑ": 0.47, "effective_density_of_conduction_states_at_300_K_per_cm3": 8e+18, "conduction_bottom_at": "Γ", "distance_to_the_next_conduction_band_eV": 1.43, "hole_mass_mₑ": 40, "hole_masses_by_direction_mₑ": {"at 20° from c": 19, "at 5° from [101]": "over 50", "along b": "over 50"}, "hole_density_of_states_mass_mₑ": 15, "effective_density_of_valence_states_at_300_K_per_cm3": 1.5e+21, "valence_top_at": "zone-boundary point k = (1, 0, 0)", "distance_to_the_next_valence_band_eV": 0.0}, "ground_state": {"method": "r²SCAN", "program": "dft", "energy_above_hull_meV_per_atom": 10, "magnetic_order": "none"}, "notes_on_the_results": {"notes": ["Holes, whose edge lies at the zone-boundary point k = (1, 0, 0): 19.0 mₑ at 20° from c, 59 at 5° from [101] and 200 along b, with a harmonic mean of 40.3. Their density-of-states mass, with all bands and valleys, is 15.2 mₑ. At the edge's own wavevector, the next band lies 0.05 eV lower. Among the states within 0.1 eV of the edge, that vertical distance falls to zero.", "The remaining notes are on the crystal's structure and ground state.", "The crystal lies 10 meV per atom above another structure of this formula, one built by analogy with a form of BaAl₂Si₂O₈, in space group P2_1/c."]}, "run_times": {"this_property": ["r²SCAN single point with band energies, 5 runs (52 atoms, 18 k-points): from 25 s (bands at 24 k-points) to 2.2 min (bands at 320 k-points) on 16 vCPUs (AMD EPYC), summing to 7.5 min.", "BoltzTraP2, band interpolation and Boltzmann transport (52 atoms, 17 bands, 286 irreducible k-points): 5 s on 4 vCPUs (Intel Xeon).", "Together these used 2.0 vCPU-hours."]}}